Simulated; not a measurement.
{"formula": "Eu5Cr2O12", "space_group": "C2/m", "property": "plasma frequency and Fermi velocity", "method": {"name": "r²SCAN", "program": "The DFT code and BoltzTraP2 26.3.1", "known_error": "In our tests on 28 metals, its plasma frequencies missed the measured ones by 13% in the median and were mostly too high, most of all in the magnets Fe and FeSn, at 1.7 and 2.6 times the measured."}, "notes": ["BoltzTraP2 interpolated the bands from 632 irreducible k-points. The sums over the Fermi surface are at 300 K, without spin–orbit coupling. The plasma frequency is Drude's, unscreened. All electrons are taken to have one mean free path λ, which isn't calculated. Correlations that make electrons heavier are left out.", "r²SCAN puts europium's filled 4f states too high, so the real crystal may be a semiconductor, with no Fermi surface.", "These are the figures of the magnetic order that is given, and can change much with that order.", "The remaining notes are on the crystal's structure and ground state.", "r²SCAN can make the volume of a compound of divalent Eu 5% too small. It also binds trivalent Eu too weakly, by about 0.6 eV for each Eu atom beyond its usual error, in our test against measurement.", "r²SCAN can give a metal moments that are too large, or that the real one lacks, and can choose the wrong order."], "caution": "Some of these results are doubtful; see the notes after them.", "values": {"plasma_frequency_eV": 0.53, "rms_fermi_velocity_1e5_m_per_s": 0.74, "resistivity_times_mean_free_path_1e-16_ohm_m2": 145, "lowest_plasma_frequency_eV": 0.19, "highest_plasma_frequency_eV": 0.64, "resistivity_times_mean_free_path_along_best_axis_1e-16_ohm_m2": 99.6, "resistivity_times_mean_free_path_along_worst_axis_1e-16_ohm_m2": 852, "spin_polarisation_of_current_percent": 100}, "structure": {"cell": {"a": 12.355, "b": 5.803, "c": 7.398, "beta": 107.33}, "sites": [["Eu", "2a", 0, 0, 0], ["Eu", "4i", 0.3102, 0, 0.1449], ["Eu", "4i", 0.311, 0, 0.6669], ["Cr", "4h", 0, 0.2403, 0.5], ["O", "4i", 0.0007, 0, 0.6691], ["O", "4i", 0.4998, 0, 0.6754], ["O", "8j", 0.1541, 0.2488, 0.0783], ["O", "8j", 0.1548, 0.261, 0.5763]], "relaxed_in": "r²SCAN", "starting_structure": "a guess, made by putting other elements into another crystal's structure, and relaxing or resizing it with learned potentials"}, "ground_state": {"method": "r²SCAN", "program": "dft", "energy_above_hull_meV_per_atom": 36, "magnetic_order": "ferromagnetic"}, "notes_on_the_results": {"notes": ["The plasma frequency is 0.64 eV along b, 0.63 at 2° from a and 0.19 at 2° from the normal to the ab plane, with a root mean square of 0.53.", "The resistivity times λ is 99.6 × 10⁻¹⁶ Ω m² along b, 105 along a and 852 normal to the ab plane, with a harmonic mean of 145.", "The mean plasma frequency is 0.53 eV for the majority spin and 0.00 eV for the minority spin, which add in squares. In these sums the two spins have 0.26 and 0.00 states per eV and atom. With one relaxation time, the current's spin polarisation is 100%, in favour of the majority spin.", "A plasma frequency under 0.2 eV may be mostly the k-mesh's noise.", "In this method it has few carriers, whose number rests on a slight overlap of the bands, so these figures are only rough.", "The remaining notes are on the crystal's structure and ground state.", "Its Eu has a moment of about 6 μB, which marks it as trivalent, or nearly so. The real trivalent ion has no moment in its ground state, since its orbital moment, which is left out here, cancels its spin. r²SCAN also puts its one empty majority-spin 4f level at or just above the Fermi level, which closes any real gap or makes it far too narrow.", "r²SCAN puts europium's filled 4f states too high, which often closes a gap, and then makes its magnetic order unreliable. In that functional the crystal's electrons nearly fill whole bands, so the real one may well be a semiconductor."]}, "run_times": {"this_property": ["r²SCAN single point with band energies, 9 runs (19 atoms, 400 k-points, spin-polarised): from 39 s (bands at 160 k-points) to 2.8 min (bands at 86 k-points) on 16 vCPUs, summing to 12 min.", "BoltzTraP2, band interpolation and Boltzmann transport, 3 runs (19 atoms, 14 bands): from 4 s (86 irreducible k-points) to 5 s (632 irreducible k-points) on 4 vCPUs (AMD EPYC), summing to 13 s.", "Together these used 3.3 vCPU-hours."]}}